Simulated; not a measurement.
{"defect": "a dangling bond on O, backed by one Al and one H", "passivant": "F in place of the O", "place": "0.8 Å into the amorphous Al₂O₃ from interface 2, monolayer WSe₂ over amorphous Al₂O₃", "stack": "amorphous Al₂O₃ on monolayer WSe₂", "series": ["one dangling bond's passivants (at H218, a dangling bond on O, backed by one Al and one H) in a stack of amorphous Al₂O₃ on monolayer WSe₂, by the passivant", "F in place of the O on the dangling bonds in a stack of amorphous Al₂O₃ on monolayer WSe₂"], "model": "The clean cell has 220 atoms and is 13.2 × 11.4 Å in the plane. It repeats 6 Å of monolayer WSe₂ and 13 Å of amorphous Al₂O₃, with no vacuum. The periodic stack alternates unstrained monolayer WSe₂ with amorphous Al₂O₃, whose outermost O atoms are 11 Å apart, across van der Waals gaps. The oxide's faces have 2.7 H atoms per nm², in six hydroxyl groups and one water molecule that is bound to Al. The oxide was melted and quenched alone, between flat walls, on the learned potential NEP89, and then annealed on the learned potential PET-MAD, while a restraint kept the film from polarising along the normal. This one was chosen from 8 that r²SCAN+rVV10 relaxed, by their energies, gaps, built-in fields and odd coordinations. r²SCAN+rVV10 aged it by keeping whichever of 126 local disturbances lowered it, and relaxed its atoms and its period. It is one model of many possible local structures.", "method": "Plane-wave PAW DFT in our DFT code, with waves that fade out about a cutoff of 510 eV and end at 561, the one k-point (¼, ¼, ¼) and 0.01 eV of Gaussian smearing. The meta-GGA r²SCAN and the screened hybrid HSE06 each relaxed all the atoms, at a fixed lattice. In this stack r²SCAN has rVV10 and HSE06 has D3(BJ), and the others have no dispersion. In the model that corrects for periodic images, the sheet has its bulk crystal's permittivities over one layer's spacing, and a further 0.6 Å of vacuum, with smoothed edges, parts it from the insulator on each side. That width was fitted to the far atoms' potentials in 58 charged states of such stacks with glasses, and in five with h-BN. The learned potential PET-MAD, which knows no charge, relaxed 10 starts of the bare defect and 12 with the passivant, and proposed their forms. Rough neutral single points, and then the relaxed states' orbitals, suggested which charges could be stable with the Fermi level between about -1.6 and 3.2 eV on HSE06's scale below. No charge past ±4 was tried, nor past ±2 in a cell that differs from the clean one only by an O atom or an added H. r²SCAN relaxed the likeliest forms, and any that were built by rule, with the charge 0 or −1 when bare and 0 with the passivant. For the bare neutral, HSE06 also had three starts with the O pushed 0.45 Å aside. HSE06 relaxed the lowest of them, and further starts. Each charge's lowest state was then solved again with a free spin and a search for lower electronic states. A charge counts only if it stays at the defect, and its periodic images are removed by this study's own solution of Komsa and Pasquarello's model for layered dielectrics. The single points are only of the charges that HSE06 holds. So small a cell can't show a shallow level. A layer's band edges are calculated apart, in the same functional on a k-mesh, and lined up by the potential at its inner atoms. They are the bulk material's, and lack a thin layer's confinement, though a monolayer's are those of the lone sheet. A crystal's have r²SCAN's shift from spin–orbit coupling, which nothing else has, and a glass's lie in the tails of its bands. No energy has vibrations or temperature.", "known_errors": "Against 10 measured activation energies of H₂'s reaction with dangling bonds and of the H's loss, with zero-point terms, HSE06 was 0.35 eV off on average (16% of their size). That missed our marks, but beat predicting no change between like cases. The others' mean misses were: HISS 0.36 eV (17%), r²SCAN 0.39 eV (18%). At the Si and Ge of a channel, its barriers counted from H₂ in the gas were on average 0.33 eV too low (21%), and its energies to free an H atom 0.48 eV too high (18%). Some of the measured barriers count from H₂ dissolved in the oxide, which could move that first error by 0.1 eV (6%) either way. Those are all in Si, SiGe, SiC or SiO₂, and no other material's, passivant's or step's energy was checked. r²SCAN's anharmonic X–H stretches were on average 2.6% from 12 measured ones, some of them on free surfaces. That failed our check, as it did no better between like cases than predicting no change. Against 10 measured levels of dangling bonds at Si and SiC under SiO₂, HSE06 was 0.58 eV off on average (28% of the gap). That failed our check, as it did no better between like cases than predicting no change. On Si its +1/0 levels were on average 0.31 eV too low (28%), and its 0/−1 levels 0.13 eV too high (12%). On SiC those of a C adatom over a second-layer C, which may not be the measured centre, were 2.01 eV too high (62%). Against 46 measured levels of main-group defects in bulk crystals, placed in the middle of such stacks' channels, HSE06 gave a value for 43, and was 0.13 eV off on average (7% of the gap). That missed our marks, but beat predicting no change between like cases. Against 24 measured levels of transition metals placed likewise, HSE06 was 0.18 eV off on average (13% of the gap). That passed our check. Against 9 measured levels in insulators, which are less surely assigned, HSE06 gave a value for 7, and was 0.54 eV off on average (8% of the insulator's calculated gap), mostly too low. That missed our marks, but beat predicting no change between like cases. Against 36 measured valence offsets at insulators, HSE06 was 0.73 eV off on average (36% of their size), mostly too low. That missed our marks, but beat predicting no change between like cases. HSE06's isotropic hyperfine couplings were a median of 22% from 9 measured ones. That missed our marks, but beat predicting no change between like cases. A 4×4 k-mesh moved r²SCAN's formation energies of seven defects by up to 0.03 eV (about 1%) in a stack on Si that is 12 Å wide, and a Si vacancy's by 0.18 eV (about 5%) in one of 11 Å. The search for forms had one round unless the method says two, and it can miss a lower one, above all in a glass. After one round, a harder search put some charge over 0.1 eV lower in r²SCAN in 18 of 70 random defects, by 0.55 eV on average (19% of those formation energies) and up to 1.3. After two, a third round did so in 8 of 50 others, by 0.47 eV on average (23% of those formation energies) and up to 1.0. A state with fewer than two unpaired electrons had our DFT code's light search for lower electronic states, and its standard one lowered none of 180 such states. In 139 defects, VASP's r²SCAN levels on the same structures differed by 0.02 eV on average (0.8% of the first layer's HSE06 gap). In 73 cases drawn at random, a wider search from another seed found a passivated form over 0.1 eV lower in r²SCAN for 21, by up to 3.44 eV (74% of its binding energy). In 69 cases, VASP's r²SCAN binding energy on the same structures differed by 0.03 eV on average (0.5%).", "notes": ["Bare: None of the other charges that were tried gave HSE06 a deep level in that range. This cell can't show a shallow level.", "Bare: The defect may have further levels in its own layer's wider gap, since a charge whose orbital lies in the bands of monolayer WSe₂ can't be kept on it here.", "With the passivant: No other charge was run, as no form had an orbital at the defect that could take one in that range. This cell can't show a shallow level.", "With the passivant: The defect may have further levels in its own layer's wider gap, since a charge whose orbital lies in the bands of monolayer WSe₂ can't be kept on it here."], "conventions": "Edges, levels and orbitals count from each functional's own valence edge of monolayer WSe₂, where that layer comes nearest to the bare defect. A built-in field makes that edge vary with depth, which moves any energy that changes the charge. A binding energy is what it takes to remove the passivant, and a reaction energy is negative where passivation gives energy off. An energy at an edge or at mid-gap has the Fermi level there in monolayer WSe₂, and each defect in its lowest held charge. Atoms keep their numbers in the clean stack, added ones follow those, and z runs across the layers. Each near atom is at its periodic image nearest the defect, so a bond may cross the cell's edge. An IAO charge is an atom's charge in our DFT code's intrinsic atomic orbitals.", "band_edges_eV": {"HSE06": {"monolayer WSe₂": {"valence": 0.0, "conduction": 1.75}, "amorphous Al₂O₃": {"valence": -2.22, "conduction": 3.22}}, "HISS": {"monolayer WSe₂": {"valence": 0.0, "conduction": 1.82}, "amorphous Al₂O₃": {"valence": -2.81, "conduction": 3.7}}, "TASK": {"monolayer WSe₂": {"valence": 0.0, "conduction": 1.49}, "amorphous Al₂O₃": {"valence": -1.67, "conduction": 4.44}}, "r²SCAN": {"monolayer WSe₂": {"valence": 0.0, "conduction": 1.41}, "amorphous Al₂O₃": {"valence": -1.54, "conduction": 2.75}}}, "reaction_energy_at_mid-gap_eV": {"exchanging atoms with F₂ molecules and O₂ molecules": {"HSE06": -1.82, "HISS": -1.97, "r²SCAN": -1.75}}, "effect on the gap of monolayer WSe₂": {"bare, it has the charge −1 across the gap, as a fixed charge or an ionised acceptor; with the passivant, it is neutral across the gap": ["HSE06", "HISS", "r²SCAN"]}, "lowest_held_charges_as_the_Fermi_level_rises_through_that_gap": {"bare": {"HSE06": ["−1"], "HISS": ["−1"], "TASK": ["−1"], "r²SCAN": ["−1"]}, "passivated": {"HSE06": ["0"], "HISS": ["0"], "r²SCAN": ["0"]}}, "charge_transition_levels_eV": {"bare": "No deep level was found.", "passivated": "No deep level was found."}, "agreement_of_the_functionals": {"all_give_the_reaction_with_the_elements_one_sign": true, "all_give_one_effect_on_the_gap": true}, "bare_at_mid-gap_in_HSE06": [{"charge": "−1", "net_spin_moment_mu_B": 0, "atoms": [{"atom": "O162", "bonds_angstrom": {"H217": 0.964, "Al68": 1.748}, "bond_angles_degrees": [107.4], "iao_charge": -0.91, "iao_charge_in_the_clean_stack": -0.67}], "largest_move_of_a_host_atom_angstrom": {"within 5 Å": 0.36, "beyond": 0.07}, "included_correction_for_periodic_images_eV": 0.13}], "passivated_in_HSE06": [{"charge": "0", "net_spin_moment_mu_B": 0, "atoms": [{"atom": "F221", "bonds_angstrom": {"Al68": 1.7}, "iao_charge": -0.62}, {"atom": "O161", "bonds_angstrom": {"H217": 0.959, "Al60": 1.744}, "bond_angles_degrees": [124.3], "iao_charge": -0.84, "iao_charge_in_the_clean_stack": -0.87}, {"atom": "H219", "bonds_angstrom": {"O134": 1.024}, "iao_charge": 0.39, "iao_charge_in_the_clean_stack": 0.37}], "new_bonds_angstrom": {"Al68–F221": 1.7, "O134–H219": 1.02, "O161–H217": 0.96}, "broken_bonds_angstrom": {"O161–H219": 1.52}, "largest_move_of_a_host_atom_angstrom": {"within 5 Å": 1.14, "beyond": 0.6}, "included_correction_for_periodic_images_eV": 0.0, "near_atoms_angstrom": {"F221": [0.0, 0.0, 0.0], "Al68": [0.28, -0.41, -1.63], "H217": [-2.49, 0.2, 0.25], "O166": [-0.37, 1.35, -2.15], "O187": [-0.93, -1.74, -1.82], "O195": [1.55, -1.8, -1.35], "O122": [2.17, 1.58, -1.01], "Se3": [0.43, -1.64, 2.51], "Se5": [-1.22, 1.23, 2.55], "Al82": [0.9, 2.56, -1.66], "O161": [-3.1, 0.86, -0.08], "H219": [-2.56, 2.28, -0.11], "Se11": [2.07, 1.2, 2.5], "Al101": [0.24, -3.1, -1.87], "O196": [0.96, -0.4, -3.52], "H220": [-1.5, 3.5, -0.45], "Al67": [-2.52, -1.61, -2.66], "O134": [-2.46, 3.26, -0.36], "Al60": [-4.23, 0.59, -1.38]}}], "run_times": ["r²SCAN relaxation in our DFT code, 6 runs (219 to 220 atoms): 133 to 517 s each on 16 vCPUs (AMD EPYC, Intel Xeon, Intel Xeon 6975P-C).", "search of the defect's forms with the learned potential PET-MAD, 2 runs (219 atoms): 194 s each on 16 vCPUs (AMD EPYC, Intel Xeon).", "r²SCAN single point with a search for lower states in our DFT code, 2 runs (219 to 220 atoms): 331 to 623 s each on 16 vCPUs (AMD EPYC, AMD EPYC 9755).", "r²SCAN rough single points on the proposed forms in our DFT code, 3 runs (219 atoms): 28 to 230 s each on 16 vCPUs (Intel Xeon, Intel Xeon 6975P-C).", "HSE06 relaxation in our DFT code (220 atoms): 34 s on one H200.", "HSE06 single point with a search for lower states in our DFT code (220 atoms): 45 s on one H200.", "HSE06 relaxation in our DFT code, 3 runs (219 atoms): 647 to 2,624 s each on 16 vCPUs (AMD EPYC, Intel Xeon 6975P-C).", "HSE06 single point with a search for lower states in our DFT code (219 atoms): 2,244 s on 32 vCPUs (Intel Xeon).", "HSE06 relaxation in our DFT code, 4 runs (219 atoms): 29 to 64 s each on one H100.", "HISS single point with a search for lower states in our DFT code (219 atoms): 943 s on 32 vCPUs (AMD EPYC).", "HISS single point with a search for lower states in our DFT code, 2 runs (219 to 220 atoms): 72 to 78 s each on one H100.", "TASK single point with a search for lower states in our DFT code, 2 runs (219 to 220 atoms): 304 to 440 s each on 16 vCPUs (AMD EPYC, Intel Xeon 6975P-C).", "r²SCAN relaxation in our DFT code, 5 runs (219 to 220 atoms): 17 to 27 s each on one H100.", "r²SCAN single point with a search for lower states in our DFT code (219 atoms): 19 s on one H100.", "HSE06 single point with a search for lower states in our DFT code (219 atoms): 44 s on one H100."]}